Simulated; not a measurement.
{"material": "Cr₃Si on β-Ga₂O₃(001)", "family": "contacts to zinc oxide and gallium oxide", "design": {"semiconductor": "beta-Ga2O3", "face": "(001)", "contact": "Cr3Si"}, "name": "Cr₃Si on β-Ga₂O₃(001)", "semiconductor": "beta-Ga2O3", "semiconductor_face": "(001)", "contact": "Cr3Si", "contact_structure": "A15", "contact_space_group": "Pm-3n", "spin": "none, so any magnetic order is left out", "terminating_element": null, "segregated_element": null, "method": "Periodic cells of alternating semiconductor and contact, each with two interfaces and its own orientation of the contact, which takes the strain. The learned potential PET-MAD chose each cell's endings and arrangement. The DFT code then relaxed all but the semiconductor's middle in r²SCAN (PAW, 480 eV). A barrier joins r²SCAN's Fermi level to the bulk's HSE06 band edges through the electrostatic potential in that middle. It and the interface energy are means of the cell's two interfaces. The interface energy is against the bulk semiconductor and the strained contact, whose strain energy is the learned potential's, at the chemical potentials given, which are in the middle of any range that is left free, and against the pure element for any added atoms. That with no reservoir has each cell at the potentials that favour it least, of those that the two crystals allow. A relaxation has settled once its forces are under 0.12 eV/Å and the next step promises under 0.03 eV, or once they are under 0.35 eV/Å and two steps have gained under 0.03 eV.", "check_against_measurements": {"summary": "This method failed its comparison with measurements on such contacts. Against published electron barriers of 28 contacts on ZnO and β-Ga₂O₃, it was 0.57 eV off (root mean square), and 0.28 eV too low on average. The difference between two contacts was 0.75 eV off, which is worse than the 0.25 eV of predicting none, as it makes barriers vary with the metal far more than measured ones do. Compounds and interface energies are unchecked. That comparison came before the search was made to favour stoichiometric faces, and a rerun of most of its cases was still worse than predicting none. The calculated gaps of ZnO and β-Ga₂O₃ are only 2.50 and 4.19 eV, against a measured 3.35 (as quoted in Allen's thesis, University of Canterbury, 2008) and 4.88 (as quoted by Mock et al., Physical Review B 96, 245205, 2017), so hole barriers are probably too low. So these values are this method's, and aren't known to be a real contact's.", "properties": {}}, "notes": ["with one cell, the barrier is that of the arrangement found, and another search could give a different one", "every interface is clean and at 0 K; the search lets the outer 3 to 4 Å of each crystal mix, which for a reactive metal can take up most or all of the contact, as that may be only 11 Å thick", "the search is short and can miss the lowest arrangement, and the barriers have no image lowering or band bending", "the k-mesh is shifted to leave out the zone's centre, so states at a band's very edge aren't sampled; a negative barrier means that the Fermi level lies in the band, and its size is rough", "in choosing the cells, any more or less O than a stoichiometric face has was priced at whichever end of the semiconductor's range of chemical potentials favours it least"], "caution": "Some of these results are doubtful; see the notes after them.", "electron_barrier_eV": 0.85, "hole_barrier_eV": 3.34, "hse06_band_gap_eV": 4.19, "interface_energy_J_per_m2": 2.34, "interface_energy_with_no_reservoir_J_per_m2": 2.75, "values_are": "means over the cells", "cells_without_a_result": 0, "barrier_standard_error_eV": 0.27, "barrier_standard_error_is": "from the 0.27 eV by which such a contact's cells usually scatter", "chemical_potentials_against_the_elements_eV": {"Ga": -2.61, "O": -1.74, "Cr": -0.23, "Si": -0.7}, "cells": [{"contact_face": "(110)", "contact_strains_percent": [1.7, -3.3], "area_angstrom2": 55.9, "formula": "Cr48Ga48O72Si20", "electron_barrier_eV": 0.85, "hole_barrier_eV": 3.34, "interface_energy_J_per_m2": 2.34, "k_mesh": [4, 4, 1], "largest_force_eV_per_angstrom": 0.031, "relaxation_settled": true, "thickest_mixed_layer_angstrom": 0.0, "contact_atoms": 68, "contact_atoms_over_3.6_angstrom_from_the_semiconductors": 48, "structure_from_the_learned_potential": {"lattice_angstrom": [[4.557, 6.128, 0.0], [-4.557, 6.128, 0.0], [-1.513, 2.979, 37.152]], "species": ["Si", "Si", "Si", "Si", "Cr", "Cr", "Cr", "Cr", "Cr", "Cr", "Cr", "Cr", "Cr", "Cr", "Cr", "Cr", "Si", "Si", "Si", "Si", "O", "O", "O", "Ga", "Ga", "Ga", "O", "O", "O", "Ga", "Ga", "Ga", "O", "O", "O", "O", "O", "O", "Ga", "Ga", "Ga", "O", "O", "O", "Ga", "Ga", "Ga", "O", "O", "O", "O", "O", "O", "Ga", "Ga", "Ga", "O", "O", "O", "Ga", "Ga", "Ga", "O", "O", "O", "O", "O", "O", "Ga", "Ga", "Ga", "O", "O", "O", "Ga", "Ga", "Ga", "O", "O", "O", "O", "O", "O", "Ga", "Ga", "Ga", "O", "O", "O", "Ga", "Ga", "Ga", "O", "O", "O", "O", "O", "O", "Ga", "Ga", "Ga", "O", "O", "O", "Ga", "Ga", "Ga", "O", "O", "O", "O", "O", "O", "Ga", "Ga", "Ga", "O", "O", "O", "Ga", "Ga", "Ga", "O", "O", "O", "O", "O", "O", "Ga", "Ga", "Ga", "O", "O", "O", "Ga", "Ga", "Ga", "O", "O", "O", "Si", "Si", "Si", "Si", "Cr", "Cr", "Cr", "Cr", "Cr", "Cr", "Cr", "Cr", "Cr", "Cr", "Cr", "Cr", "Si", "Si", "Si", "Si", "Cr", "Cr", "Cr", "Cr", "Cr", "Cr", "Cr", "Cr", "Cr", "Cr", "Cr", "Cr", "Si", "Si", "Si", "Si", "Cr", "Cr", "Cr", "Cr", "Cr", "Cr", "Cr", "Cr", "Cr", "Cr", "Cr", "Cr"], "cartesian_positions_angstrom": [[-0.006, 0.201, -15.455], [2.283, 3.27, -15.389], [-2.298, 3.271, -15.386], [-0.007, 6.318, -15.353], [-0.009, 10.209, -14.606], [-0.007, 4.077, -14.582], [-2.248, 5.524, -14.571], [2.234, 5.523, -14.572], [1.121, 1.724, -13.895], [-1.132, 1.725, -13.895], [-1.175, 7.831, -13.815], [1.162, 7.829, -13.814], [-0.003, 11.733, -13.157], [2.217, 3.896, -12.938], [-2.231, 3.895, -12.93], [-0.004, 5.966, -12.657], [-0.009, 9.42, -12.373], [-0.006, 3.28, -12.355], [-2.428, 6.315, -12.256], [2.422, 6.316, -12.258], [-0.002, 6.258, -10.764], [2.969, 6.376, -10.686], [-2.972, 6.384, -10.684], [1.585, 3.422, -10.302], [-1.585, 3.422, -10.3], [0.004, 9.433, -10.021], [0.0, 2.405, -9.941], [-1.547, 8.49, -9.7], [1.55, 8.486, -9.697], [-0.002, 0.546, -9.465], [1.48, 6.59, -9.435], [-1.484, 6.594, -9.434], [1.52, 4.696, -8.877], [-1.522, 4.696, -8.876], [-0.0, 10.885, -8.87], [3.047, 6.75, -8.105], [-3.047, 6.752, -8.104], [-0.001, 6.742, -8.093], [-0.001, 4.812, -7.435], [3.035, 4.858, -7.409], [-3.037, 4.859, -7.409], [-0.001, 2.921, -7.148], [1.507, 9.084, -7.072], [-1.508, 9.084, -7.073], [3.03, 8.091, -6.792], [-3.032, 8.092, -6.792], [-0.0, 8.083, -6.765], [-1.51, 5.201, -6.279], [-0.0, 11.346, -6.27], [1.509, 5.2, -6.28], [3.037, 7.606, -5.035], [-0.0, 7.585, -5.021], [-3.038, 7.607, -5.035], [-1.519, 4.751, -4.484], [0.0, 10.878, -4.484], [1.519, 4.751, -4.484], [-1.519, 9.885, -4.196], [0.0, 3.757, -4.196], [1.519, 9.885, -4.196], [-1.519, 7.976, -3.866], [0.0, 1.848, -3.866], [1.519, 7.976, -3.866], [-1.519, 6.085, -3.178], [0.0, 12.213, -3.178], [1.519, 6.085, -3.178], [3.038, 8.141, -2.462], [0.0, 8.141, -2.462], [-3.038, 8.141, -2.462], [3.038, 6.251, -1.775], [0.0, 6.251, -1.775], [-3.038, 6.251, -1.775], [3.038, 4.341, -1.445], [0.0, 4.341, -1.445], [-3.038, 4.341, -1.445], [-1.519, 3.348, -1.156], [0.0, 9.476, -1.156], [1.519, 3.348, -1.156], [-1.519, 6.604, -0.616], [0.0, 0.476, -0.616], [1.519, 6.604, -0.616], [-1.519, 2.88, 0.616], [0.0, 9.008, 0.616], [1.519, 2.88, 0.616], [-1.519, 6.136, 1.156], [0.0, 0.008, 1.156], [1.519, 6.136, 1.156], [3.038, 5.143, 1.445], [0.0, 5.143, 1.445], [-3.038, 5.143, 1.445], [-1.519, 9.361, 1.775], [0.0, 3.233, 1.775], [1.519, 9.361, 1.775], [-1.519, 7.471, 2.462], [0.0, 1.343, 2.462], [1.519, 7.471, 2.462], [-1.519, 3.399, 3.178], [0.0, 9.527, 3.178], [1.519, 3.399, 3.178], [3.038, 7.636, 3.866], [0.0, 7.636, 3.866], [-3.038, 7.636, 3.866], [3.038, 5.727, 4.196], [0.0, 5.727, 4.196], [-3.038, 5.727, 4.196], [-1.519, 4.734, 4.484], [0.0, 10.861, 4.484], [1.519, 4.734, 4.484], [-1.519, 8.028, 5.021], [0.001, 1.878, 5.036], [1.519, 8.006, 5.036], [-1.519, 4.267, 6.27], [-0.009, 10.413, 6.28], [1.529, 4.285, 6.28], [-1.517, 7.53, 6.766], [0.009, 1.393, 6.793], [1.514, 7.52, 6.792], [-3.025, 6.528, 7.07], [-0.011, 6.529, 7.071], [3.04, 6.564, 7.153], [-3.04, 4.626, 7.409], [0.002, 4.626, 7.409], [3.038, 4.673, 7.435], [-1.519, 8.871, 8.092], [1.529, 8.86, 8.104], [-0.01, 2.733, 8.104], [0.002, 10.918, 8.874], [1.516, 4.789, 8.875], [-1.518, 4.728, 8.87], [1.556, 2.892, 9.433], [-0.036, 9.022, 9.433], [-1.519, 2.809, 9.468], [-3.065, 7.124, 9.695], [0.03, 7.125, 9.698], [3.039, 7.076, 9.96], [-1.518, 6.181, 10.016], [1.448, 6.058, 10.301], [0.074, 12.186, 10.302], [0.07, 3.104, 10.68], [1.452, 9.235, 10.681], [-1.518, 9.365, 10.761], [0.611, 3.201, 12.252], [0.91, 9.329, 12.252], [3.036, 6.242, 12.348], [-1.522, 6.225, 12.366], [-1.516, 9.68, 12.647], [0.812, 5.608, 12.928], [-3.854, 5.608, 12.93], [-1.519, 3.909, 13.15], [-0.349, 7.809, 13.809], [-2.69, 7.81, 13.809], [-0.392, 1.66, 13.891], [1.91, 7.789, 13.891], [0.797, 3.99, 14.57], [0.721, 10.117, 14.57], [3.04, 5.435, 14.577], [-1.52, 5.433, 14.602], [-1.519, 9.322, 15.348], [0.748, 6.242, 15.383], [-3.786, 6.242, 15.384], [-1.518, 3.184, 15.45], [0.753, 8.552, 16.192], [0.766, 2.424, 16.192], [3.037, 6.975, 16.172], [-1.52, 7.036, 16.209], [-0.381, 10.836, 16.98], [-0.376, 4.721, 16.99], [1.899, 4.709, 16.98], [-2.663, 4.721, 16.992], [-1.519, 2.426, 17.796], [-1.52, 8.547, 17.752], [0.759, 7.004, 17.771], [-3.799, 7.004, 17.771], [3.038, 6.242, 18.57], [-1.519, 6.251, 18.577], [0.765, 3.182, 18.574], [0.754, 9.31, 18.574], [0.76, 5.487, 19.378], [-3.798, 5.487, 19.379], [-1.52, 10.071, 19.397], [-1.52, 3.936, 19.353], [-0.381, 7.781, 20.17], [-0.376, 1.641, 20.159], [-2.658, 7.781, 20.171], [1.894, 7.769, 20.159], [3.038, 5.453, 20.938], [-1.519, 5.517, 20.977], [0.766, 3.937, 20.957], [0.752, 10.066, 20.957]]}, "structure_relaxed_in_r2scan": {"lattice_angstrom": [[4.557, 6.128, 0.0], [-4.557, 6.128, 0.0], [-1.516, 2.935, 37.201]], "species": ["Si", "Si", "Si", "Si", "Cr", "Cr", "Cr", "Cr", "Cr", "Cr", "Cr", "Cr", "Cr", "Cr", "Cr", "Cr", "Si", "Si", "Si", "Si", "O", "O", "O", "Ga", "Ga", "Ga", "O", "O", "O", "Ga", "Ga", "Ga", "O", "O", "O", "O", "O", "O", "Ga", "Ga", "Ga", "O", "O", "O", "Ga", "Ga", "Ga", "O", "O", "O", "O", "O", "O", "Ga", "Ga", "Ga", "O", "O", "O", "Ga", "Ga", "Ga", "O", "O", "O", "O", "O", "O", "Ga", "Ga", "Ga", "O", "O", "O", "Ga", "Ga", "Ga", "O", "O", "O", "O", "O", "O", "Ga", "Ga", "Ga", "O", "O", "O", "Ga", "Ga", "Ga", "O", "O", "O", "O", "O", "O", "Ga", "Ga", "Ga", "O", "O", "O", "Ga", "Ga", "Ga", "O", "O", "O", "O", "O", "O", "Ga", "Ga", "Ga", "O", "O", "O", "Ga", "Ga", "Ga", "O", "O", "O", "O", "O", "O", "Ga", "Ga", "Ga", "O", "O", "O", "Ga", "Ga", "Ga", "O", "O", "O", "Si", "Si", "Si", "Si", "Cr", "Cr", "Cr", "Cr", "Cr", "Cr", "Cr", "Cr", "Cr", "Cr", "Cr", "Cr", "Si", "Si", "Si", "Si", "Cr", "Cr", "Cr", "Cr", "Cr", "Cr", "Cr", "Cr", "Cr", "Cr", "Cr", "Cr", "Si", "Si", "Si", "Si", "Cr", "Cr", "Cr", "Cr", "Cr", "Cr", "Cr", "Cr", "Cr", "Cr", "Cr", "Cr"], "cartesian_positions_angstrom": [[-0.003, 0.205, -15.46], [2.28, 3.289, -15.398], [-2.286, 3.289, -15.398], [-0.003, 6.362, -15.369], [-0.003, 10.225, -14.594], [-0.004, 4.135, -14.618], [-2.228, 5.515, -14.56], [2.222, 5.515, -14.56], [1.139, 1.73, -13.902], [-1.146, 1.73, -13.902], [-1.186, 7.851, -13.823], [1.179, 7.851, -13.822], [-0.003, 11.811, -13.136], [2.234, 3.908, -12.946], [-2.241, 3.908, -12.946], [-0.003, 5.959, -12.686], [-0.004, 9.435, -12.377], [-0.003, 3.323, -12.414], [-2.412, 6.362, -12.262], [2.407, 6.362, -12.262], [-0.001, 6.253, -10.711], [2.96, 6.391, -10.684], [-2.962, 6.39, -10.683], [1.57, 3.411, -10.299], [-1.571, 3.411, -10.297], [-0.0, 9.45, -10.031], [-0.0, 2.411, -9.854], [-1.544, 8.497, -9.695], [1.543, 8.497, -9.695], [-0.0, 0.555, -9.458], [1.468, 6.598, -9.444], [-1.47, 6.598, -9.444], [1.528, 4.699, -8.847], [-1.529, 4.699, -8.847], [-0.0, 10.895, -8.856], [3.044, 6.758, -8.092], [-3.045, 6.758, -8.092], [-0.0, 6.748, -8.07], [-0.0, 4.823, -7.44], [3.031, 4.869, -7.42], [-3.031, 4.869, -7.42], [-0.0, 2.941, -7.09], [1.508, 9.096, -7.048], [-1.508, 9.096, -7.048], [3.029, 8.101, -6.796], [-3.03, 8.101, -6.796], [-0.0, 8.095, -6.767], [-1.511, 5.206, -6.264], [-0.0, 11.342, -6.262], [1.511, 5.206, -6.264], [3.036, 7.622, -5.025], [-0.0, 7.605, -5.011], [-3.036, 7.622, -5.025], [-1.519, 4.751, -4.484], [0.0, 10.878, -4.484], [1.519, 4.751, -4.484], [-1.519, 9.885, -4.196], [0.0, 3.757, -4.196], [1.519, 9.885, -4.196], [-1.519, 7.976, -3.866], [0.0, 1.848, -3.866], [1.519, 7.976, -3.866], [-1.519, 6.085, -3.178], [0.0, 12.213, -3.178], [1.519, 6.085, -3.178], [3.038, 8.141, -2.462], [0.0, 8.141, -2.462], [-3.038, 8.141, -2.462], [3.038, 6.251, -1.775], [0.0, 6.251, -1.775], [-3.038, 6.251, -1.775], [3.038, 4.341, -1.445], [0.0, 4.341, -1.445], [-3.038, 4.341, -1.445], [-1.519, 3.348, -1.156], [0.0, 9.476, -1.156], [1.519, 3.348, -1.156], [-1.519, 6.604, -0.616], [0.0, 0.476, -0.616], [1.519, 6.604, -0.616], [-1.519, 2.88, 0.616], [0.0, 9.008, 0.616], [1.519, 2.88, 0.616], [-1.519, 6.136, 1.156], [0.0, 0.008, 1.156], [1.519, 6.136, 1.156], [3.038, 5.143, 1.445], [0.0, 5.143, 1.445], [-3.038, 5.143, 1.445], [-1.519, 9.361, 1.775], [0.0, 3.233, 1.775], [1.519, 9.361, 1.775], [-1.519, 7.471, 2.462], [0.0, 1.343, 2.462], [1.519, 7.471, 2.462], [-1.519, 3.399, 3.178], [0.0, 9.527, 3.178], [1.519, 3.399, 3.178], [3.038, 7.636, 3.866], [0.0, 7.636, 3.866], [-3.038, 7.636, 3.866], [3.038, 5.727, 4.196], [0.0, 5.727, 4.196], [-3.038, 5.727, 4.196], [-1.519, 4.734, 4.484], [0.0, 10.861, 4.484], [1.519, 4.734, 4.484], [-1.519, 8.008, 5.011], [0.002, 1.864, 5.025], [1.518, 7.992, 5.025], [-1.519, 4.273, 6.263], [-0.008, 10.41, 6.266], [1.527, 4.282, 6.266], [-1.519, 7.522, 6.768], [0.008, 1.388, 6.797], [1.511, 7.516, 6.797], [-3.027, 6.521, 7.05], [-0.011, 6.521, 7.05], [3.038, 6.548, 7.091], [-3.045, 4.621, 7.42], [0.007, 4.621, 7.42], [3.038, 4.666, 7.441], [-1.519, 8.868, 8.072], [1.526, 8.859, 8.093], [-0.007, 2.731, 8.093], [0.01, 10.921, 8.848], [1.509, 4.794, 8.848], [-1.519, 4.724, 8.857], [1.569, 2.893, 9.444], [-0.05, 9.021, 9.444], [-1.519, 2.808, 9.46], [-3.062, 7.123, 9.694], [0.024, 7.123, 9.694], [3.038, 7.081, 9.859], [-1.519, 6.168, 10.032], [1.467, 6.08, 10.3], [0.053, 12.208, 10.301], [0.077, 3.103, 10.682], [1.442, 9.23, 10.682], [-1.519, 9.368, 10.713], [0.626, 3.146, 12.261], [0.892, 9.274, 12.261], [3.037, 6.187, 12.416], [-1.52, 6.202, 12.38], [-1.52, 9.672, 12.683], [0.8, 5.594, 12.945], [-3.84, 5.595, 12.945], [-1.52, 3.826, 13.136], [-0.336, 7.786, 13.823], [-2.703, 7.786, 13.823], [-0.378, 1.651, 13.902], [1.896, 7.779, 13.902], [0.813, 3.994, 14.561], [0.705, 10.121, 14.561], [3.038, 5.374, 14.62], [-1.52, 5.411, 14.596], [-1.52, 9.274, 15.37], [0.754, 6.22, 15.398], [-3.794, 6.22, 15.398], [-1.52, 3.176, 15.461], [0.757, 8.53, 16.219], [0.762, 2.402, 16.219], [3.038, 6.96, 16.187], [-1.52, 6.99, 16.23], [-0.378, 10.808, 16.996], [-0.373, 4.705, 17.011], [1.896, 4.681, 16.996], [-2.667, 4.705, 17.011], [-1.52, 2.391, 17.809], [-1.52, 8.528, 17.772], [0.761, 6.99, 17.786], [-3.8, 6.99, 17.786], [3.038, 6.211, 18.587], [-1.52, 6.234, 18.613], [0.76, 3.159, 18.6], [0.758, 9.287, 18.6], [0.757, 5.456, 19.414], [-3.796, 5.456, 19.414], [-1.52, 10.046, 19.428], [-1.52, 3.927, 19.392], [-0.378, 7.764, 20.204], [-0.373, 1.612, 20.19], [-2.661, 7.764, 20.204], [1.891, 7.74, 20.19], [3.038, 5.455, 20.97], [-1.52, 5.484, 21.012], [0.762, 3.914, 20.982], [0.756, 10.042, 20.982]]}}], "notes_on_the_results": {"notes": ["the search could add or remove atoms at the chemical potentials given, as if from a reservoir, and the interface energy includes what that gained; had the two crystals been their only source, with pure elements left over, the same cells would give 2.75 J/m², or less if those elements reacted in turn", "the valence edge is the highest level on the k-mesh, without spin–orbit coupling, so the gap and the hole barrier may be a little over this method's converged values"]}, "run_times": ["structure search with the learned potential PET-MAD, 2 runs (188 to 267 atoms): 1,066 to 1,519 s each on 16 vCPUs (AMD EPYC).", "r²SCAN relaxation (188 atoms): 279 s on 16 vCPUs (AMD EPYC).", "r²SCAN single point (188 atoms): 1,163 s on 16 vCPUs (AMD EPYC)."]}